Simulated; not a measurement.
{"step": "BH3* → BH2* + H*", "covered_by": "Br*, 8 in the cell, or 7.2 a nm²", "face": "Mo(321)", "about": "Part of a network of reactions for the thermal atomic layer deposition of Mo on itself. The slab was cut from the crystal at rev-vdW-DF2's lattice (a = 3.149 Å), and is 8.2 Å thick, with its lowest 45% of atoms held. It has narrow (110) terraces, between close-packed steps. In rev-vdW-DF2's tests of this slab with Cl, CO and an adatom, a finer k-mesh than the energies' moved an energy of adsorption by up to 0.02 eV (0.9%), a wider cell (where the site was the same) by 0.010 eV (0.5%), and more held layers by 0.007 eV (0.4%), where the percentages are of those energies' mean size.", "method": "Plane-wave PAW DFT in our DFT code. rev-vdW-DF2 made the structures and vibrations, from starts that learned potentials proposed, and r²SCAN+rVV10, optB88-vdW and RPBE are single points on those structures. optB88-vdW is close kin to rev-vdW-DF2, so their agreement shows little. RPBE has no dispersion, so it binds large fragments too weakly, to the slab and to each other. A star marks what is adsorbed. Energies are electronic, with no zero-point energy unless they say so. PET-MAD ran with D3 dispersion. The slab is Mo66, with its lowest 30 atoms held, in a cell of 1.11 nm² by 25 Å, with a dipole correction. Its k-mesh is 2×2 shifted for structures and 3×3 for energies, which are extrapolated from a Gaussian smearing of 0.2 eV. Each energy had a search for lower electronic states. rev-vdW-DF2's also tested for a magnet, and the other methods have spin only where it found one. In a bond or a structure the slab's atoms are marked (s) and the layer's (l), and z is from the slab's highest atom under the layer alone. Atoms count as bonded within 1.22 times the sum of their covalent radii plus 0.1 Å, and hollows of different stacking aren't told apart. Wavenumbers are with the slab held still, so by the reduced mass the stretch of a bond to one of its atoms is too low, by up to about half where that atom is much the lighter. The layer is held still too, so the stretch of a heavy atom's bond to one of its light atoms can be several times too low. The layer's copies are spectators, and whatever the equation names is added to them. Every structure has that same count, which stay whole on the slab but are arranged anew, and its energy is taken against the layer alone, as its own search arranged it, which needn't be the lowest way. What is added can squeeze the spectators into the rest of a small cell, which can cost more than on a wide face at this coverage. Only a metal atom that is added, bare or in a complex, may bond to spectators, and not if one of its ligands is their like. Any other bond to one counts as another species, and so as another step. Whether such a layer would form, or last at a process's temperature, isn't tested here. Each reactant and product is at its lowest found, in a cell of its own with the whole layer.", "the_layer_alone_in_rev-vdW-DF2": {"copies_by_their_bonds": {"Br to 3 Mo": 5, "Br to 2 Mo": 3}}, "search": "The learned potential PET-MAD began 18 scans and 40 guesses with the bonds half made, tried tops in 64 further arrangements of the spectators, and refined the lowest. DFT tried 3 of its lowest paths, and a lower one may exist. Moves between sites, of the spectators too, are taken to be faster than the step.", "known_errors": ["Against 15 barriers of small molecules on Ru, Rh, Ir and NiAl, derived from measurements (three are those of functionals that match molecular beams, one of them RPBE), the mean absolute error was 0.41 eV (46% of the mean size) in rev-vdW-DF2, 0.50 (55%) in r²SCAN+rVV10, 0.35 (39%) in optB88-vdW and 0.16 (18%) in RPBE. On average rev-vdW-DF2 put the 7 from the gas 0.56 eV (77%) too low, the 5 splittings on the surface 0.29 eV (31%) too low and the 3 recombinations 0.28 eV (22%) too high. In rev-vdW-DF2, 29 differences between them of over 0.2 eV (0.87 on average) were 58% off, and 86% had the right sign. So rev-vdW-DF2 missed our pass mark (0.2 eV and 25%, with differences under 50% off and 85% right in sign). RPBE met it. Trends between faces are barely tested. No measured case had a halogen, a precursor or a large ligand, or was on Mo or a silicide.", "That check is of clean faces. Among spectators only two values were checked, water's binding among O on Ru and CO's barrier to burning among O on Rh (with 0.44 of a layer, against the measured 0.5), and the mean absolute error was 0.18 eV (20% of the mean size) in rev-vdW-DF2, 0.33 (37%) in r²SCAN+rVV10, 0.18 (21%) in optB88-vdW and 0.27 (30%) in RPBE. These are too few for a pass.", "A lower arrangement may exist. A fragment that is no step's reactant has seldom had such a start.", "Of 161 random states and tops on covered faces, a search twice as long from another seed found one lower by over 0.1 eV for 29 (18%), by 1.12 eV at most, and only a higher one for 25. It found one for 1 of the 2 that had none.", "In 14 random cases with no spin in the narrower cells, VASP's r²SCAN+rVV10 gave the saddles' heights over their two ends within 0.008 eV of this program's on average (1.0% of their mean size), and 0.04 eV at worst."], "outcome": "The top is a saddle that was converged on DFT's forces, with a negative curvature along its mode. DFT relaxations from its two sides gave the structures before and after it. Those could stop at 0.05 eV/Å, so either may be a shelf and no true minimum.", "top_above_the_reactants_eV": {"covered": {"rev-vdW-DF2": 0.04, "r²SCAN+rVV10": 0.05, "optB88-vdW": 0.06, "RPBE": 0.05, "range": "0.02 eV, of values near zero (0.02 eV without RPBE)"}, "clean": {"rev-vdW-DF2": 0.03, "r²SCAN+rVV10": 0.03, "optB88-vdW": 0.05, "RPBE": 0.04}}, "top_above_the_free_molecule_eV": {"covered": {"rev-vdW-DF2": -2.38, "r²SCAN+rVV10": -2.6, "optB88-vdW": -2.12, "RPBE": -1.62, "range": "0.98 eV, 45% of their mean size (0.48 eV without RPBE)", "signs": "agree"}, "clean": {"rev-vdW-DF2": -2.85, "r²SCAN+rVV10": -3.09, "optB88-vdW": -2.59, "RPBE": -2.25}}, "top_above_the_products_eV": {"covered": {"rev-vdW-DF2": 0.53, "r²SCAN+rVV10": 0.64, "optB88-vdW": 0.53, "RPBE": 0.56, "range": "0.11 eV, 19% of their mean size (0.11 eV without RPBE)"}, "clean": {"rev-vdW-DF2": 0.67, "r²SCAN+rVV10": 0.77, "optB88-vdW": 0.7, "RPBE": 0.74}}, "reaction_energy_eV": {"covered": {"rev-vdW-DF2": -0.49, "r²SCAN+rVV10": -0.59, "optB88-vdW": -0.47, "RPBE": -0.51, "range": "0.12 eV, 23% of their mean size (0.12 eV without RPBE)", "signs": "agree"}, "clean": {"rev-vdW-DF2": -0.64, "r²SCAN+rVV10": -0.73, "optB88-vdW": -0.65, "RPBE": -0.7}}, "rise_of_the_top_from_the_clean_face_eV": {"rev-vdW-DF2": 0.47, "r²SCAN+rVV10": 0.49, "optB88-vdW": 0.47, "RPBE": 0.62, "range": "0.15 eV, 29% of their mean size (0.02 eV without RPBE)", "signs": "agree"}, "rates": {"about": "By transition-state theory, at kT/h over the highest in free energy of the top and the two sides, with no tunnelling, diffusion or count of equivalent paths. Where two fragments meet, a constant is per site, and is to be multiplied by both coverages. The adsorbate's atoms vibrate harmonically on a rigid slab, with imaginary modes and those under 50 cm⁻¹ raised to that, which understates the entropy of what is loosely bound. They leave out the layer's own vibrations and the entropy of its arrangements.", "°C": [200, 300, 400], "forward": {"rev-vdW-DF2_zero_point_change_to_the_top_eV": -0.05, "rev-vdW-DF2_prefactor_over_the_top_at_300_°C_per_s": "9.9e+12", "log10_rate_constant_per_s": {"rev-vdW-DF2": [13.0, 13.1, 13.1], "r²SCAN+rVV10": [13.0, 13.1, 13.1], "optB88-vdW": [12.9, 12.9, 13.0], "RPBE": [13.0, 13.0, 13.1], "range": [0.1, 0.2, 0.1], "range_without_RPBE": [0.1, 0.2, 0.1]}}, "backward": {"rev-vdW-DF2_zero_point_change_to_the_top_eV": 0.0, "rev-vdW-DF2_prefactor_over_the_top_at_300_°C_per_s": "7.1e+12", "log10_rate_constant_per_s": {"rev-vdW-DF2": [7.1, 8.1, 8.9], "r²SCAN+rVV10": [6.0, 7.2, 8.1], "optB88-vdW": [7.2, 8.2, 8.9], "RPBE": [6.9, 7.9, 8.7], "range": [1.2, 1.0, 0.8], "range_without_RPBE": [1.2, 1.0, 0.8]}}, "from_the_gas": {"about": "Of an ideal gas that is trapped at every collision, and then either leaves or takes this step, on 15 sites a nm². It assumes a free way to where the path begins, which may be a ready hole in the layer, so the real chance may be orders of magnitude lower.", "collisions_per_site_and_s_at_10_Pa": [22000.0, 20000.0, 18000.0], "log10_chance_per_collision_if_the_way_in_is_free": {"rev-vdW-DF2": [0.0, 0.0, 0.0], "r²SCAN+rVV10": [0.0, 0.0, 0.0], "optB88-vdW": [0.0, 0.0, 0.0], "RPBE": [0.0, 0.0, 0.0], "range": [0.0, 0.0, 0.0], "range_without_RPBE": [0.0, 0.0, 0.0]}}}, "in_rev-vdW-DF2": {"apart": {"BH3*": "B to 4 Mo; H to 1 Mo (×3)", "BH2*": "B to 4 Mo; H to 2 Mo", "H*": "H to 3 Mo"}, "along_the_path": {"before": {"eV_against_the_top_on_the_structures_mesh": -0.04, "parting_B1–H3_Å": 1.42, "bonded": "B to 4 Mo; H to 1 Mo (×3)"}, "top": {"eV_against_the_top_on_the_structures_mesh": 0.0, "parting_B1–H3_Å": 1.76, "bonded": "B to 4 Mo; H to 1 Mo (×2); H to 2 Mo"}, "after": {"eV_against_the_top_on_the_structures_mesh": -0.28, "parting_B1–H3_Å": 2.83, "bonded": "B to 4 Mo; H to 1 Mo (×2); H to 3 Mo"}}, "at_the_top": {"bonds_to_the_slab_Å": {"B1–Mo(s)": [2.31, 2.33, 2.36, 2.38], "H2–Mo(s)": [1.97], "H3–Mo(s)": [1.85, 2.03], "H4–Mo(s)": [1.97]}, "own_bonds_Å": {"B1–H2": 1.28, "B1–H4": 1.27}, "bader_charge_e": -0.86, "bader_charges_e": {"B1": 0.49, "H2": -0.51, "H3": -0.33, "H4": -0.51}, "work_function_eV": {"the_layer_alone": 4.8, "with_it": 4.89}, "wavenumbers_cm-1": "486i 254 423 473 563 660 807 942 1332 1438 1982 2027", "to_the_nearest_spectators_Å": ["H4–Br(l) 2.89", "H2–Br(l) 2.92", "H3–Br(l) 3.02"], "structure_Å": "B1 0.00 0.00 0.24; H2 -0.56 -0.56 1.24; H3 -1.09 1.37 0.06; H4 0.92 0.63 0.85; Mo(s) -1.35 0.60 -1.61; Mo(s) 0.67 -1.28 -1.66; Mo(s) 1.65 1.16 -0.90; Mo(s) -1.25 -1.95 0.03; Mo(s) -0.36 3.03 -0.84; Br(l) 3.05 2.10 2.13; Br(l) -0.28 -3.29 2.22; Br(l) -1.05 4.00 1.54"}}, "doubts": ["The barrier to getting through the layer from the gas has no estimate here, and may be what limits this step."], "run_times": ["a search for a fragment's layers with the learned potential PET-MAD (80 atoms): 1,200 s on 16 vCPUs (AMD EPYC).", "anneals by molecular dynamics, and relaxations with a learned potential, and not DFT (74 atoms): 99 s on one shared H100.", "relaxations with a learned potential, and not DFT (74 atoms): 1 s on one shared H100.", "rev-vdW-DF2 relaxation of a slab in our DFT code, 4 runs (74 atoms): 63 to 146 s each on 16 vCPUs (AMD EPYC, Intel Xeon).", "rev-vdW-DF2 single point on a slab in our DFT code, with a search for lower electronic states, 3 runs (74 to 78 atoms): 50 to 382 s each on 16 vCPUs (AMD EPYC, Intel Xeon).", "a search for a fragment's poses with the learned potential PET-MAD (70 atoms): 90 s on 16 vCPUs (Intel Xeon).", "a search for a step's saddles with the learned potential PET-MAD, 2 runs (70 to 78 atoms): 349 to 574 s each on 16 vCPUs (AMD EPYC, Intel Xeon).", "a search for a fragment's poses among spectators with the learned potential PET-MAD (78 atoms): 244 s on 16 vCPUs (AMD EPYC).", "rev-vdW-DF2 search for a saddle and its ends in our DFT code, with the learned potential PET-MAD choosing the steps (78 atoms): 1,155 s on 16 vCPUs (Intel Xeon).", "r²SCAN+rVV10 single point on a slab in our DFT code, with a search for lower electronic states, 2 runs (74 to 78 atoms): 148 to 234 s each on 16 vCPUs (AMD EPYC).", "optB88-vdW single point on a slab in our DFT code, with a search for lower electronic states, 2 runs (74 to 78 atoms): 56 to 78 s each on 16 vCPUs (AMD EPYC).", "RPBE single point on a slab in our DFT code, with a search for lower electronic states, 2 runs (74 to 78 atoms): 63 to 71 s each on 16 vCPUs (AMD EPYC).", "rev-vdW-DF2 force constants of an adsorbate by finite differences in our DFT code (78 atoms): 537 s on 16 vCPUs (Intel Xeon)."]}